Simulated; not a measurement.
{"series": "Se on N's site in β-Si3N4, at each charge, as a scatterer of heat", "what_changes": "the charge", "about": "These values are gathered from the members' own records, and the series may have further members that aren't given here. A pair of members is compared in the methods that have both. The methods disagree on it if two put it in opposite orders, each by more than any stated margin, and it's otherwise too close to tell if one is within that margin. Signs are counted likewise. A percentage is null where the mean size is within the margin. Agreement between methods doesn't show that they're right.", "quantities": [{"quantity": "the thermal resistivity that 1e20 defects per cm³ add at 300 K, in m K/kW", "methods_and_checks": ["Each value is from VASP's force constants in that method, our T-matrix for one defect, and phono3py's Boltzmann equation, with our own sum over the three lowest branches. HSE06 and PBEsol take part of their force constants from r²SCAN, so the three aren't independent. Scattering by free carriers is left out, and for dopants that give them the measured added resistivity is typically four times r²SCAN's. For other impurities r²SCAN's is typically off by a factor of 1.6, either way. Both missed our pass mark of 1.5. Defects nearly always lower the conductivity, so the tally of signs says little here."], "members": [{"member": "a charge of +1", "note": "It's at 2c (0.3333, 0.6667, 0.25). Our conductivity of pure β-Si3N4 is 1.5 to 2 times the measured one.", "r²SCAN": 6.24, "HSE06": 6.26, "PBEsol": 7.29}, {"member": "a charge of −1", "note": "It's at 2c (0.3333, 0.6667, 0.25). Our conductivity of pure β-Si3N4 is 1.5 to 2 times the measured one.", "r²SCAN": 8.03, "HSE06": 8.07, "PBEsol": 9.48}], "agreement": {"all methods": {"on_each_member's_sign": {"agree": 2, "disagree": 0}, "on_each_pair's_order": {"agree": 1, "disagree": 0}}, "HSE06 against r²SCAN": {"on_each_member's_sign": {"agree": 2, "disagree": 0}, "on_each_pair's_order": {"agree": 1, "disagree": 0}, "mean_difference": 0.03, "mean_absolute_difference_as_percent_of_the_mean_size": 0.4, "mean_absolute_difference_in_changes_between_members_as_percent_of_their_mean_size": 1.1}, "PBEsol against r²SCAN": {"on_each_member's_sign": {"agree": 2, "disagree": 0}, "on_each_pair's_order": {"agree": 1, "disagree": 0}, "mean_difference": 1.25, "mean_absolute_difference_as_percent_of_the_mean_size": 17.5, "mean_absolute_difference_in_changes_between_members_as_percent_of_their_mean_size": 22.3}}}, {"quantity": "the fall in the conductivity, as a mean over directions, at 300 K with 1e20 defects per cm³, in per cent", "methods_and_checks": ["Each value is from VASP's force constants in that method, our T-matrix for one defect, and phono3py's Boltzmann equation, with our own sum over the three lowest branches. HSE06 and PBEsol take part of their force constants from r²SCAN, so the three aren't independent. Scattering by free carriers is left out, and for dopants that give them the measured added resistivity is typically four times r²SCAN's. For other impurities r²SCAN's is typically off by a factor of 1.6, either way. Both missed our pass mark of 1.5. Defects nearly always lower the conductivity, so the tally of signs says little here."], "members": [{"member": "a charge of +1", "note": "It's at 2c (0.3333, 0.6667, 0.25). Our conductivity of pure β-Si3N4 is 1.5 to 2 times the measured one.", "r²SCAN": 56.5, "HSE06": 56.5, "PBEsol": 54.6}, {"member": "a charge of −1", "note": "It's at 2c (0.3333, 0.6667, 0.25). Our conductivity of pure β-Si3N4 is 1.5 to 2 times the measured one.", "r²SCAN": 62.6, "HSE06": 62.6, "PBEsol": 61.0}], "agreement": {"margin": 1.0, "all methods": {"on_each_member's_sign": {"agree": 2, "disagree": 0}, "on_each_pair's_order": {"agree": 1, "disagree": 0}}, "HSE06 against r²SCAN": {"on_each_member's_sign": {"agree": 2, "disagree": 0}, "on_each_pair's_order": {"agree": 1, "disagree": 0}, "mean_difference": 0.0, "mean_absolute_difference_as_percent_of_the_mean_size": 0.0, "mean_absolute_difference_in_changes_between_members_as_percent_of_their_mean_size": 0.0}, "PBEsol against r²SCAN": {"on_each_member's_sign": {"agree": 2, "disagree": 0}, "on_each_pair's_order": {"agree": 1, "disagree": 0}, "mean_difference": -1.75, "mean_absolute_difference_as_percent_of_the_mean_size": 2.9, "mean_absolute_difference_in_changes_between_members_as_percent_of_their_mean_size": 4.9}}}, {"quantity": "the guest's mean stiffness against being moved alone, as a change in per cent from that of the atom that it replaces", "methods_and_checks": ["Each value is from VASP's force constants in that method, our T-matrix for one defect, and phono3py's Boltzmann equation, with our own sum over the three lowest branches. HSE06 and PBEsol take part of their force constants from r²SCAN, so the three aren't independent. Scattering by free carriers is left out, and for dopants that give them the measured added resistivity is typically four times r²SCAN's. For other impurities r²SCAN's is typically off by a factor of 1.6, either way. Both missed our pass mark of 1.5."], "members": [{"member": "a charge of +1", "note": "It's at 2c (0.3333, 0.6667, 0.25). Our conductivity of pure β-Si3N4 is 1.5 to 2 times the measured one.", "r²SCAN": -24.0, "HSE06": -25.0, "PBEsol": -26.0}, {"member": "a charge of −1", "note": "It's at 2c (0.3333, 0.6667, 0.25). Our conductivity of pure β-Si3N4 is 1.5 to 2 times the measured one.", "r²SCAN": -33.0, "HSE06": -35.0, "PBEsol": -36.0}], "agreement": {"margin": 2.0, "all methods": {"on_each_member's_sign": {"agree": 2, "disagree": 0}, "on_each_pair's_order": {"agree": 1, "disagree": 0}}, "HSE06 against r²SCAN": {"on_each_member's_sign": {"agree": 2, "disagree": 0}, "on_each_pair's_order": {"agree": 1, "disagree": 0}, "mean_difference": -1.5, "mean_absolute_difference_as_percent_of_the_mean_size": 5.3, "mean_absolute_difference_in_changes_between_members_as_percent_of_their_mean_size": 11.1}, "PBEsol against r²SCAN": {"on_each_member's_sign": {"agree": 2, "disagree": 0}, "on_each_pair's_order": {"agree": 1, "disagree": 0}, "mean_difference": -2.5, "mean_absolute_difference_as_percent_of_the_mean_size": 8.8, "mean_absolute_difference_in_changes_between_members_as_percent_of_their_mean_size": 11.1}}}]}